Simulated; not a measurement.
{"formula": "ZnTiO3", "space_group": "R3c", "property": "refractive index and optical absorption", "method": {"name": "r²SCAN by independent particles, moved to HSE06's gap, without excitons, local fields, phonons or spin–orbit coupling", "program": "dft", "known_error": "In our tests on 54 crystals with direct gaps over 1.2 eV, it missed the refractive index measured below the gap by 3% on average, while Abbe numbers were about a quarter too high, and absorption near the edge was often only half the measured."}, "notes": ["The onsets share the error of HSE06's gap. In our tests on 35 oxides of early transition metals to which it gave over 4 eV, HSE06's gap was always wider than the measured one, mostly an edge of absorption, by 1.0 eV on average.", "The remaining notes are on the crystal's structure and ground state.", "A real form can lie above another if it is made at high pressure or temperature. DFT can also misrank two forms, as r²SCAN puts rutile above anatase, and hcp Co above bcc.", "In a wide-gap oxide of Ti, V, Nb, Ta, Mo or W, the gap in r²SCAN is typically 0 to 15% below the measured edge of absorption, by our tests."], "structure": {"cell": {"a": 5.084, "c": 13.745}, "sites": [["Zn", "6a", 0, 0, 0], ["Ti", "6a", 0, 0, 0.2206], ["O", "18b", 0.0431, 0.3434, 0.2833]], "relaxed_in": "r²SCAN", "starting_structure": "a calculated one from the Materials Project"}, "values": {"refractive_index_at_long_wavelengths": 2.22, "electronic_permittivity": 4.94, "refractive_index_at_589_nm": 2.29, "refractive_index_at_589_nm_by_polarisation": {"across c": 2.33, "along c": 2.21}, "birefringence_at_long_wavelengths": 0.114, "birefringence_at_589_nm": 0.123, "abbe_number": 24, "onset_of_direct_absorption_at_1_per_μm_eV": 4.66, "onset_above_band_gap_eV": 0.09, "onset_of_direct_absorption_at_10_per_μm_eV": 4.82, "direct_absorption_at_589_nm_per_μm": 0, "efficiency_of_an_ideal_solar_cell_0.5_μm_thick_by_direct_absorption_percent": 0.0}, "ground_state": {"method": "r²SCAN", "program": "dft", "energy_above_hull_meV_per_atom": 35, "magnetic_order": "none"}, "notes_on_the_results": {"notes": ["Every transition is moved up by 1.30 eV, which makes the least direct gap 4.64 eV, as in HSE06. The band gap in HSE06 is 4.57 eV, and without phonons nothing is absorbed between the two.", "The transition across r²SCAN's least direct gap, at Γ, is weak: its Kane energy 2|p|²/m is 0.08 eV, as a mean over polarisations (0.12 across c and 0.01 along c). Several states lie at each end, and the Kane energy is summed over those at one end. The first transition at that point whose mean Kane energy is 1 eV or more lies 0.63 eV higher.", "The polarisations' onsets lie close together: their spread, from where one reaches 1 per μm to where all do, is 0.03 eV.", "Up to 12 eV, the mean ε₂, smoothed, has peaks of 9.9 at 5.8 eV and 6.1 at 8.4 eV.", "The remaining notes are on the crystal's structure and ground state.", "Another structure of this formula, one from the Materials Project in space group R-3, lies 26 meV per atom below the crystal."]}, "run_times": {"this_property": ["HSE06 single point with band energies (10 atoms, 4×4×4 k-mesh, bands at 2 k-points): 11 s on 16 vCPUs (AMD EPYC).", "r²SCAN single point with independent-particle optics, 2 runs (10 atoms, 196 k-points): 10 s (1 k-point for the optics, 25 empty bands) and 3.0 min (36 empty bands) on 4 vCPUs (AMD EPYC).", "Together these used 16 vCPU-minutes."]}}